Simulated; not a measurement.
{"formula": "SrYMn2O6", "space_group": "Pmn2_1", "property": "relaxed structure and formation energy", "method": {"name": "r²SCAN+U (U = 1.7 eV on Mn)", "program": "dft", "known_error": "On oxides and halides with a U in our tests, it missed measured formation enthalpies by 0.03 eV per atom and volumes by 1% on average. Its competing phases and elements may have used any of our builds. Put on one zero, their energies agreed within 0.13 meV per atom in nine of ten, but about one magnetic run in fifty ended in another state."}, "notes": ["A learned potential took the relaxation's first steps, and DFT finished it. No distortion of lower symmetry was looked for, except any that an order of spins or orbitals brings, so the crystal may be unstable against one.", "The hull is built from a list of measured and predicted phases of these elements, in the same method. Most of those were relaxed by a learned potential and then loosely by DFT, which in a few left the potential's cell as it was.", "The energies of the metals with a U, and of O₂, F₂ and Cl₂, each have a shift that is fitted to measured formation enthalpies.", "The states at the Fermi level are averaged over about 0.1 eV.", "A label such as O1 counts that element's sites, in the structure's order.", "The formation energy is relative to fcc Sr (ferromagnetic in r²SCAN, unlike the real metal; the moments lower that metal by about 8 meV per Sr atom), hcp Y (ferromagnetic in r²SCAN, unlike the real metal; the moments lower that metal by about 40 meV per Y atom), Mn's fitted energy and O₂'s fitted energy.", "Our list of phases has no other structure of this formula, so none was compared.", "r²SCAN+U can choose the wrong magnetic order, or give one to a crystal that really has none."], "caution": "Some of these results are doubtful; see the notes after them.", "structure": {"cell": {"a": 7.58, "b": 5.478, "c": 5.386}, "sites": [["Sr", "2a", 0, 0.2245, 0], ["Y", "2a", 0, 0.6951, 0.4818], ["Mn", "4b", 0.2494, 0.7552, 0.9961], ["O", "2a", 0, 0.2766, 0.5505], ["O", "2a", 0, 0.7607, 0.9032], ["O", "4b", 0.2044, 0.9552, 0.2933], ["O", "4b", 0.2163, 0.4799, 0.2255]], "relaxed_in": "r²SCAN+U (U = 1.7 eV on Mn)", "before_relaxation": {"source": "a guess, made by putting other elements into another crystal's structure, and relaxing or resizing it with learned potentials", "space_group": "Pmn2_1", "cell": {"a": 7.564, "b": 5.45, "c": 5.374}, "sites": [["Sr", "2a", 0, 0.2264, 0], ["Y", "2a", 0, 0.6963, 0.4842], ["Mn", "4b", 0.2494, 0.7556, 0.997], ["O", "2a", 0, 0.2742, 0.5466], ["O", "2a", 0, 0.7609, 0.9073], ["O", "4b", 0.2056, 0.9556, 0.2938], ["O", "4b", 0.2197, 0.4802, 0.2259]]}}, "values": {"formation_energy_eV_per_atom": -2.777, "energy_above_hull_meV_per_atom": 22, "band_gap_eV": 0.0, "states_at_fermi_level_per_eV_per_atom": 0.14, "unenhanced_sommerfeld_coefficient_mJ_per_K2_per_mol_of_atoms": 0.32, "density_g_per_cm3": 5.68, "volume_Å3_per_atom": 11.18, "magnetic_order": "ferromagnetic", "kind_of_order_is_decided_in_this_method": true, "net_moment_μB_per_formula_unit": 7.0, "dimensions_of_bonding": 3, "is_polar": true, "nearest_neighbours_Å": {"Mn–O": 1.93, "Y–O": 2.3, "Sr–O": 2.44}, "neighbours": {"Sr": "12 O at 2.44 to 3.07 Å", "Y": "8 O at 2.30 to 2.70 Å [2 more O at 3.14 to 3.21 Å]", "Mn": "6 O (1 at 1.93, 3 at 1.96 and 2 at 1.97 Å) [MnO₆ octahedron, angles 84 to 96°]", "O1 and O2": "2 Mn at 1.93 to 1.96 Å (150 to 160° apart), 1 Y at 2.30 to 2.32 Å and 2 Sr (1 at 2.44 to 2.59 and 1 at 2.98 Å)", "O3": "2 Mn at 1.96 and 1.97 Å (151° apart), 1 Y at 2.34 Å and 2 Sr at 2.66 and 2.69 Å", "O4": "2 Mn at 1.96 and 1.97 Å (162° apart), 2 Y at 2.45 and 2.70 Å and 1 Sr at 2.47 Å"}, "shortest_distances_of_other_pairs_Å": {"Y–Mn": 3.11, "Sr–Mn": 3.19, "Sr–Y": 3.66, "Mn–Mn": 3.78}, "lowest_mixture_of_other_formulas": [{"formula": "SrMnO3", "space_group": "C222_1", "share_of_atoms": 0.5, "formation_energy_eV_per_atom": -2.551, "structure_is_from": "the Materials Project"}, {"formula": "YMnO3", "space_group": "P6_3cm", "share_of_atoms": 0.5, "formation_energy_eV_per_atom": -3.046, "structure_is_from": "the Materials Project"}], "energy_above_that_mixture_meV_per_atom": 22}, "notes_on_the_results": {"notes": ["Through its 12 O, Sr shares faces with 4 Y and 8 Mn, an edge with 1 Y, and corners with 12 Sr and 1 Y. Through its 8 O, Y shares faces with 4 Sr and 2 Mn, edges with 1 Sr and 4 Mn, and corners with 1 Sr, 4 Y and 2 Mn. Through its 6 O, Mn shares faces with 4 Sr and 1 Y, edges with 2 Y, and corners with 1 Y and 6 Mn (Mn–O–Mn 150 to 162°).", "The relaxed crystal is itself among the listed phases, one built by analogy with a form of SrPrMn₂O₆.", "Occupations of the d shells' natural orbitals, out of 1 for each spin, with U = 1.7 eV on Mn: Mn, majority 0.99 × 3, 0.67, 0.62 and minority 0.24, 0.23, 0.10 × 2, 0.09.", "The electrons with a U may settle in several states, and this is the lowest that a search found in this cell.", "Its electrons could fill whole bands, but these overlap the next by at least 1.75 eV.", "The crystal comes out as a metal with its U, which suits insulators: a U favours moments, and an order of charges or orbitals that would open a gap can be missed."]}, "run_times": {"relaxation_and_ground_state": ["The learned potential PET-OMat, first guess at the structure, which DFT may not use (20 atoms): 14 s on 4 vCPUs (AMD EPYC).", "r²SCAN+U single point, 12 runs (20 atoms, spin-polarised): from 18 s (24 k-points, light settings) to 35 s (36 k-points) on 4 vCPUs (AMD EPYC), summing to 5.1 min.", "r²SCAN+U single point, 20 runs (spin-polarised): from 15 s (20 atoms, 108 k-points, light settings) to 4.2 min (40 atoms, 196 k-points) on 16 vCPUs (AMD EPYC), summing to 15 min.", "r²SCAN+U search for the lowest filling of the orbitals, 2 runs (20 atoms, 18 k-points, spin-polarised, light settings): 30 to 48 s each on 4 vCPUs (AMD EPYC).", "r²SCAN+U relaxation, 3 runs (spin-polarised, 6 steps): from 48 s (20 atoms, 200 k-points) to 2.9 min (40 atoms, 100 k-points) on 16 vCPUs (AMD EPYC), summing to 4.6 min.", "r²SCAN+U single point with band energies, 3 runs (20 atoms, 392 k-points, spin-polarised): from 40 s (bands at 22 k-points) to 93 s (bands at 172 k-points) on 16 vCPUs (AMD EPYC), summing to 3.1 min.", "Together these used 6.6 vCPU-hours."]}}